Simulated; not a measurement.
{"formula": "CaMn4S8", "space_group": "R-3m", "property": "magnetic ground state among collinear orders", "method": {"name": "r²SCAN", "program": "dft", "known_error": "On metals of V to Ni other than oxides and halides in our tests, it told rightly whether a magnet has a net moment or is an antiferromagnet in 82 of 96, made strong magnets' net moments 14% too large on average, and gave moments to 13 of 22 that have no magnetic order. Its competing phases and elements may have used any of our builds. Put on one zero, their energies agreed within 0.13 meV per atom in nine of ten, but about one magnetic run in fifty ended in another state."}, "notes": ["The moments are spins alone, and a site's is that within a sphere whose radius is about 0.4 of its atom's shortest bond.", "A label such as Mn1 counts that element's sites, in the structure's order.", "Moments that are too large can reverse the polarisation's sign, as they do in iron.", "In our tests r²SCAN made most magnetic metals' net moments too large, a few by over half. A weak moment can be several times too large, and even a large one may not be real.", "Without a U, r²SCAN can turn an insulating sulfide or selenide with moments into a metal, as r²SCAN did GaV₄S₈ in our tests, though most such metals had no gap in HSE06 either."], "caution": "Some of these results are doubtful; see the notes after them.", "structure": {"cell": {"a": 7.157, "c": 17.964}, "sites": [["Ca", "3a", 0, 0, 0], ["Mn", "3b", 0, 0, 0.5], ["Mn", "9e", 0.5, 0, 0], ["S", "6c", 0, 0, 0.2634], ["S", "18h", 0.1495, 0.8505, 0.5912]], "relaxed_in": "r²SCAN", "starting_structure": "a calculated one from the Materials Project"}, "values": {"magnetic_order": "ferrimagnetic", "kind_of_order_is_decided_in_this_method": true, "net_moment_μB_per_formula_unit": 4.33, "magnetisation_T": 0.19, "site_moments_μB": {"Mn1": -4.06, "Mn2": 3.14, "S1": -0.18, "S2": -0.11}, "spin_polarisation_at_fermi_level_percent": -22, "list_of_orders": [{"order": "the ground state's order (spins opposed in none of the Mn2–Mn2 pairs at 3.60 Å, all of the Mn1–Mn2 pairs at 3.64 Å and none of the Mn2–Mn2 pairs at 6.23 Å)", "energy_meV_per_magnetic_atom": -31}, {"order": "spins opposed in none of the Mn2–Mn2 pairs at 3.60 Å, half of the Mn1–Mn2 pairs at 3.64 Å and none of the Mn2–Mn2 pairs at 6.23 Å", "energy_meV_per_magnetic_atom": -11.6}, {"order": "parallel spins", "energy_meV_per_magnetic_atom": 0}]}, "ground_state": {"method": "r²SCAN", "program": "dft", "energy_above_hull_meV_per_atom": 98}, "notes_on_the_results": {"notes": ["By their coarse meshes of k-points, the list's energies can be several meV off.", "The polarisation is averaged over about 0.1 eV, and is negative since it favours the minority spin.", "Another structure of this formula, one from the Materials Project in space group R-3m too but with its atoms arranged differently, lies 55 meV per atom below the crystal.", "Spins are parallel out to 3.58 Å, and opposed in all of the Mn1–Mn2 pairs at 3.64 Å.", "This is the lowest state found from eight collinear starts. The list's distances and energies, per Mn, are from rougher runs with fewer k-points, on the structure relaxed from parallel spins. With the two compared states relaxed and with the full k-points, this state lies 34 meV per Mn below parallel spins. The list leaves out further states, from +11.0 up.", "The Mn ions lie on a symmetry axis and, by a rough count from the net moment, may have their d level partly filled, and no run started from a Jahn–Teller distortion that alternates from ion to ion. So r²SCAN could have missed a gap that needs such a distortion, or an order of the orbitals or charges.", "It isn't a half-metal: the minority spin has a gap of 0.46 eV, but the Fermi level lies 0.08 eV below it."]}}